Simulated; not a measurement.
{"formula": "MgZn4O5", "space_group": "P3m1", "property": "band gap", "method": {"name": "HSE06, without phonons or spin–orbit coupling, but for the values that name the coupling", "program": "dft", "known_error": "In our tests on 31 oxides and halides of Zn, Cd, Ga, In, Ge, Sn or Sb, HSE06's gap was nearly always narrower than the measured one, by 0.55 eV on average."}, "values": {"band_gap_eV": 2.73, "gap_type": "direct", "valence_top_at": "Γ", "conduction_bottom_at": "Γ", "least_direct_gap_eV": 2.73, "band_gap_with_spin_orbit_eV": 2.71}, "measured": ["Measured on Mg0.2Zn0.8O (wurtzite, P63mc): band gap 3.58 eV (film, 300 K, UV-Vis transmittance and reflectance).", "Measured on Zn0.8Mg0.2O (alloy, wurtzite, P63mc): optical gap 3.75 eV (film, 300 K, nominal composition, Mg fraction 0.1725 by EDX, Tauc plot of absorption).", "Measured on Zn0.8Mg0.2O (alloy, Fm-3m): smallest direct gap 4.73 eV (film, abstract says band gap)."], "structure": {"cell": {"a": 3.246, "c": 25.893}, "sites": [["Mg", "1a", 0, 0, 0], ["Mg", "1a", 0, 0, 0.1992], ["Zn", "1a", 0, 0, 0.3981], ["Zn", "1a", 0, 0, 0.5985], ["Zn", "1a", 0, 0, 0.7991], ["Zn", "1b", "1/3", "2/3", 0.0984], ["Zn", "1b", "1/3", "2/3", 0.2977], ["Zn", "1b", "1/3", "2/3", 0.4983], ["Zn", "1b", "1/3", "2/3", 0.6988], ["Zn", "1b", "1/3", "2/3", 0.8992], ["O", "1a", 0, 0, 0.1228], ["O", "1a", 0, 0, 0.3215], ["O", "1a", 0, 0, 0.5219], ["O", "1a", 0, 0, 0.7225], ["O", "1a", 0, 0, 0.9236], ["O", "1b", "1/3", "2/3", 0.0221], ["O", "1b", "1/3", "2/3", 0.2214], ["O", "1b", "1/3", "2/3", 0.4217], ["O", "1b", "1/3", "2/3", 0.6222], ["O", "1b", "1/3", "2/3", 0.8227]], "relaxed_in": "r²SCAN", "starting_structure": "a calculated one from the Materials Project"}, "ground_state": {"method": "r²SCAN", "program": "dft", "energy_above_hull_meV_per_atom": 22, "band_gap_eV": 1.46, "magnetic_order": "none"}, "notes_on_the_results": {"notes": ["The gap with spin–orbit coupling is HSE06's, less the 0.02 eV that the coupling takes from the gap in r²SCAN on this structure."]}, "run_times": {"this_property": ["HSE06 single point (20 atoms, 144 k-points): 27 min on 16 vCPUs (AMD EPYC).", "r²SCAN+SOC single point with band energies (20 atoms, 49 k-points, with a search for the band edges): 1.9 min on 16 vCPUs (AMD EPYC).", "Together these used 7.7 vCPU-hours.", "Of these, the runs added for a study of the band edges with spin–orbit coupling used 31 vCPU-minutes."]}}